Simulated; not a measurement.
{"formula": "CsKGeBr4", "space_group": "I4mm", "property": "electric field gradients and quadrupole couplings", "method": {"name": "r²SCAN+rVV10", "program": "dft", "known_error": "In our tests on 74 crystals, 83 quadrupole couplings of various elements lay typically 10% from the measured ones, and within 25% four times in five, though small ones can be far off."}, "notes": ["The gradients are for atoms at rest. Vzz is the tensor's principal value of largest size. A coupling is the size of eQVzz/h, for the isotope's tabulated quadrupole moment Q (Stone, IAEA, INDC(NDS)-0833, 2021). A site's number counts its element's sites in the structure's order.", "The remaining notes are on the crystal's structure and ground state.", "The gap of a halide in r²SCAN+rVV10 is typically 25 to 35% too narrow, by our tests."], "structure": {"cell": {"a": 5.424, "c": 17.201}, "sites": [["Cs", "2a", 0, 0, 0], ["K", "2a", 0, 0, 0.2795], ["Ge", "2a", 0, 0, 0.6447], ["Br", "2a", 0, 0, 0.4703], ["Br", "2a", 0, 0, 0.7989], ["Br", "4b", 0, 0.5, 0.1475]], "relaxed_in": "r²SCAN+rVV10", "starting_structure": "a calculated one from the Alexandria database"}, "values": {"sites": {"Cs": {"Vzz_1e21_V_per_m2": -0.54, "asymmetry": 0.0, "isotope": "133Cs", "quadrupole_coupling_size_MHz": 0.045, "highest_NQR_line_MHz": 0.01}, "K": {"Vzz_1e21_V_per_m2": -0.95, "asymmetry": 0.0, "isotope": "39K", "quadrupole_coupling_size_MHz": 1.38, "highest_NQR_line_MHz": 0.692}, "Ge": {"Vzz_1e21_V_per_m2": -0.181, "asymmetry": 0.0, "isotope": "73Ge", "quadrupole_coupling_size_MHz": 0.858, "highest_NQR_line_MHz": 0.143}, "Br1": {"Vzz_1e21_V_per_m2": 10.3, "asymmetry": 0.0, "Vzz_axis": "along c (along its bonds to Ge and K)", "isotope": "79Br", "quadrupole_coupling_size_MHz": 77.1, "highest_NQR_line_MHz": 38.6}, "Br2": {"Vzz_1e21_V_per_m2": 19.6, "asymmetry": 0.0, "Vzz_axis": "along c (towards a neighbouring Ge)", "isotope": "79Br", "quadrupole_coupling_size_MHz": 146, "highest_NQR_line_MHz": 73.0}, "Br3": {"Vzz_1e21_V_per_m2": 28.5, "asymmetry": 0.12, "Vzz_axis": "at right angles to c (towards a neighbouring Ge)", "isotope": "79Br", "quadrupole_coupling_size_MHz": 213, "highest_NQR_line_MHz": 107}}}, "ground_state": {"method": "r²SCAN+rVV10", "program": "dft", "energy_above_hull_meV_per_atom": 50, "magnetic_order": "none"}, "notes_on_the_results": {"notes": ["By Löwdin's projections, Br1's p orbital along the axis of Vzz holds 1.79 electrons, and the two across it 1.87 each on average; Br2's p orbital along the axis of Vzz holds 1.64 electrons, and the two across it 1.92 each on average; Br3's p orbital along the axis of Vzz holds 1.57 electrons, and the two across it 1.89 each on average. These counts move charge from anions to cations, so they compare only between sites with like neighbours, and to about 0.03 electron. In our tests such counts followed large changes of a gradient, but not always those of about 10%."]}, "run_times": {"this_property": ["r²SCAN+rVV10 single point with electric field gradients (7 atoms, 147 k-points): 24 s on 4 vCPUs (Intel Xeon).", "r²SCAN+rVV10 single point (7 atoms, 147 k-points): 23 s on 4 vCPUs (Intel Xeon).", "Together these used 3.1 vCPU-minutes."]}}